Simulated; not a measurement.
{"formula": "InGeS3", "space_group": "P-31m", "property": "point defect", "of": {"defect": "P on S's site"}, "method": {"name": "HSE06 supercell at one k-point, with the atoms held where r²SCAN+rVV10 left them after a search in PBEsol, and corrected for its size", "program": "VASP 6.6.1, with our DFT code for the band gap and the permittivities, and pydefect 0.10.1 for the correction", "known_error": "Only two deep acceptors' levels were checked, which were 0.06 and 0.13 eV deeper than measured; it binds localised holes less deeply than our study in r²SCAN, by up to 2 eV in the widest gaps."}, "notes": ["Charges from +1 to −1 were calculated, in a supercell of 60 atoms whose images lie 10.9 Å apart. There, at one mean-value k-point, away from Γ, VASP relaxed eleven defect structures with PBEsol, and then, with r²SCAN+rVV10, the best at each charge that the defect held. A relaxation stops, often at its first step in the second functional, once it is predicted to gain under 4 meV more in the first or 8 meV in the second, and that gain is counted. One that runs out of steps may have up to 50 meV left. The size correction (after Kumagai and Oba) uses a static permittivity of 5.4 to 15.0 by axis.", "Only the nearest neighbours are listed, so longer bonds may be left out.", "The remaining notes are on the crystal's structure and ground state.", "The gap in r²SCAN+rVV10 is typically 20 to 30% too narrow, by our tests."], "caution": "Some of these results are doubtful; see the notes after them.", "values": {"host_band_gap_eV": 1.91, "stable_charges": [1, 0, -1], "transition_levels": [{"charges": "+1/0", "above_valence_band_eV": 0.74, "below_conduction_band_eV": 1.17}, {"charges": "0/-1", "above_valence_band_eV": 0.76, "below_conduction_band_eV": 1.16}]}, "structure": {"cell": {"a": 6.298, "c": 6.549}, "sites": [["In", "2c", "1/3", "2/3", 0], ["Ge", "2e", 0, 0, 0.1782], ["S", "6k", 0.3433, 0, 0.2581]], "relaxed_in": "r²SCAN+rVV10", "starting_structure": "a calculated one from the Alexandria database"}, "ground_state": {"method": "r²SCAN+rVV10", "program": "our DFT code", "energy_above_hull_meV_per_atom": 6, "magnetic_order": "none"}, "notes_on_the_results": {"notes": ["VASP then ran HSE06 on four of the defect's structures and on the perfect cell, with the atoms held. Those are the states that were stable in r²SCAN or might become so, and the hybrid hasn't tested any other charge. The valence-band top is the perfect cell's highest level, moved by r²SCAN's step from its k-point to the true top, and the gap of 1.9 eV is HSE06's by our DFT code.", "As the Fermi level rises through the gap, the defect's charge goes from +1 to 0, then −1. (+1/0) lies 0.74 eV above the valence-band top and 1.17 eV below the conduction-band bottom. (0/−1) lies 0.76 eV above the valence-band top and 1.16 eV below the conduction-band bottom.", "Counting from the valence-band top, the study from r²SCAN+rVV10's energies, in the same gap, has (+1/0) unsettled at 0.57 eV; (0/−1) at 0.83 eV. That study's energy at a charge of 0 isn't plain r²SCAN's, whose self-interaction tends to spread a carrier. The trapped hole's energy is taken from its orbital, as calculated in the same structure without that carrier.", "At a charge of −1, it has 1 Ge at 2.26 Å and 2 In at 2.60 Å, where S had 1 Ge at 2.22 Å and 2 In at 2.67 Å. At a charge of 0, with one unpaired electron and 55% of the atoms' spin on one P, it has 1 Ge at 2.29 Å and 1 In at 2.65 Å, where S had 1 Ge at 2.22 Å and 2 In at 2.67 Å (of which 1 In is now 2.92 Å away). At a charge of +1, it has 1 S at 2.24 Å, 1 In at 2.57 Å and 1 Ge at 2.66 Å, where S had 1 Ge at 2.22 Å and 2 In at 2.67 Å (of which 1 In is now 4.08 Å away), and lies 1.5 Å off the site, and one In atom has moved 0.7 Å off its site.", "With self-interaction taken out, the study in r²SCAN traps a hole 0.83 eV from the valence-band top, at a charge of 0. Methods can differ by half an eV or more on such a carrier, even on one structure.", "The charge 0 is stable by only 0.01 eV, which is within this method's error, so it may not be stable at all.", "The remaining notes are on the crystal's structure and ground state.", "The crystal lies 6 meV per atom above another structure of this formula, one from our own calculations in space group R-3."]}, "run_times": {"this_property": ["Our DFT code, r²SCAN single point, 2 runs (10 atoms): 7 s (4×4×4 k-mesh) and 10 s (192 k-points) on 4 vCPUs (AMD EPYC).", "Our DFT code, r²SCAN single point with band energies, 2 runs (10 atoms, 4×4×4 k-mesh): 9 s (bands at 15 k-points) and 14 s (bands at 63 k-points) on 4 vCPUs (AMD EPYC).", "Our DFT code, HSE06 single point with band energies (10 atoms, 81 k-points, bands at 1 k-point): 60 s on 16 vCPUs (Intel Xeon).", "Our DFT code, r²SCAN single point with band energies (10 atoms, 96 k-points, bands at 4 k-points): 8 s on 4 vCPUs (Intel Xeon).", "Our DFT code, r²SCAN DFPT Γ-point phonons, permittivity and Born charges with their ground state (10 atoms, 81 k-points, further k-points of its own for the field's response): 93 s on 4 vCPUs (Intel Xeon 6975P-C).", "pydefect, finite-size charge corrections, 42 runs: 2 to 3 s each on 4 vCPUs, summing to 96 s.", "Its runs, timed or not, include those on the perfect crystal, and the semilocal search for the defect's structures."]}}